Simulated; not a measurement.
{"formula": "Ca3Si4", "space_group": "P6_3/m", "property": "relaxed structure and formation energy", "method": {"name": "r²SCAN", "program": "dft", "known_error": "On alloys and other crystals with few anions or none in our tests, it missed measured formation enthalpies by 0.05 eV per atom and volumes by 1.5% on average. Its competing phases and elements may have used any of our builds. Put on one zero, their energies agreed within 0.13 meV per atom in nine of ten, but about one magnetic run in fifty ended in another state."}, "notes": ["A learned potential took the relaxation's first steps, and DFT finished it. No distortion of lower symmetry was looked for, except any that an order of spins or orbitals brings, so the crystal may be unstable against one.", "The hull is built from a list of measured and predicted phases of these elements, in the same method. Most of those were relaxed by a learned potential and then loosely by DFT, which in a few left the potential's cell as it was.", "A label such as Ca1 counts that element's sites, in the structure's order.", "The formation energy is relative to fcc Ca and diamond Si.", "The relaxed crystal is itself among the listed phases, one from the Materials Project."], "caution": "Some of these results are doubtful; see the notes after them.", "structure": {"cell": {"a": 8.529, "c": 14.89}, "sites": [["Ca", "2a", 0, 0, 0.25], ["Ca", "2b", 0, 0, 0], ["Ca", "2c", "1/3", "2/3", 0.25], ["Ca", "12i", 0.0939, 0.4215, 0.5972], ["Si", "2d", "2/3", "1/3", 0.25], ["Si", "4f", "1/3", "2/3", 0.0579], ["Si", "6h", 0.3824, 0.0562, 0.25], ["Si", "12i", 0.0911, 0.3548, 0.1105]], "relaxed_in": "r²SCAN", "before_relaxation": {"source": "a calculated one from the Materials Project", "space_group": "P6_3/m", "cell": {"a": 8.536, "c": 14.905}, "sites": [["Ca", "2a", 0, 0, 0.25], ["Ca", "2b", 0, 0, 0], ["Ca", "2c", "1/3", "2/3", 0.25], ["Ca", "12i", 0.0936, 0.4214, 0.5974], ["Si", "2d", "2/3", "1/3", 0.25], ["Si", "4f", "1/3", "2/3", 0.058], ["Si", "6h", 0.3827, 0.0562, 0.25], ["Si", "12i", 0.0911, 0.3551, 0.1107]]}}, "values": {"formation_energy_eV_per_atom": -0.534, "energy_above_hull_meV_per_atom": 0, "cohesive_energy_eV_per_atom": 4.09, "band_gap_eV": 0.47, "gap_is_direct": false, "least_direct_gap_eV": 0.56, "density_g_per_cm3": 2.47, "volume_Å3_per_atom": 22.33, "magnetic_order": "none", "dimensions_of_bonding": 3, "is_polar": false, "nearest_neighbours_Å": {"Si–Si": 2.38, "Ca–Si": 2.86}, "neighbours": {"Ca1": "9 Si (3 at 3.05 and 6 at 3.42 Å) and 2 Ca at 3.72 Å", "Ca2": "6 Si at 3.18 Å and 8 Ca (6 at 3.58 and 2 at 3.72 Å)", "Ca3": "11 Si (2 at 2.86, 3 at 3.13 and 6 at 3.19 Å)", "Ca4": "9 Si at 2.95 to 3.38 Å and 3 Ca at 3.58 Å", "Si1 and Si3": "3 Si at 2.38 to 2.39 Å and 6 Ca at 3.05 to 3.26 Å", "Si2": "3 Si at 2.54 Å and 7 Ca (1 at 2.86, 3 at 3.10 and 3 at 3.38 Å)", "Si4": "2 Si at 2.38 and 2.54 Å (119° apart) and 7 Ca at 2.95 to 3.42 Å"}, "lowest_mixture_of_other_formulas": [{"formula": "CaSi", "space_group": "Cmcm", "share_of_atoms": 0.571, "formation_energy_eV_per_atom": -0.609, "structure_is_from": "the Materials Project"}, {"formula": "CaSi2", "space_group": "R-3m", "share_of_atoms": 0.429, "formation_energy_eV_per_atom": -0.431, "structure_is_from": "the Materials Project"}], "energy_above_that_mixture_meV_per_atom": -1}, "measured": ["Measured on Ca3Si4 (P63/m): band gap 0.63 eV (indirect; film composition close to Ca3Si4).", "Measured: formation enthalpy -284.2 kJ/mol (powder, 298 K, Knudsen effusion mass spectrometry and microbalance)."], "notes_on_the_results": {"notes": ["With a gap as narrow as this crystal's, r²SCAN can put the wrong valley lowest, as it does in Ge.", "Learned potentials relaxed some other structures of this formula and put them higher, and DFT didn't calculate them, so one may still be lower. The nearest is in space group P4_2/mnm, and is estimated to lie about 55 meV per atom higher.", "No moments survive from a start with parallel spins.", "The band gap is indirect, from a point near k = (0.21, 0.08, 0) to a point near k = (0.35, 0.22, 0). At their nearest, the two edges' k-points lie 0.21 Å⁻¹ apart. The least direct gap lies at a point near k = (0.29, 0.14, 0). Here k is in the reciprocal axes of the conventional cell.", "In r²SCAN, a gap as narrow as this crystal's is often half the real one, or less."]}, "run_times": {"relaxation_and_ground_state": ["The learned potential PET-MAD, first guess at the structure, which DFT may not use (42 atoms): 12 s on 4 vCPUs (AMD EPYC).", "r²SCAN single point, 2 runs (42 atoms): 14 s (75 k-points) and 17 s (18 k-points, spin-polarised) on 16 vCPUs (AMD EPYC).", "r²SCAN relaxation (42 atoms, 32 k-points, 5 steps): 19 s on 16 vCPUs (AMD EPYC).", "r²SCAN single point with band energies, 3 runs (42 atoms, 48 k-points): from 30 s (bands at 28 k-points) to 36 s (bands at 50 k-points) on 16 vCPUs (AMD EPYC), summing to 1.7 min.", "Together these used 41 vCPU-minutes."]}}